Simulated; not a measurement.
{"formula": "Zr8Fe2Ni", "space_group": "C2/m", "property": "relaxed structure and formation energy", "method": {"name": "r²SCAN", "program": "dft", "known_error": "On magnetic metals in our tests, it missed measured formation enthalpies by 0.08 eV per atom and volumes by 2% on average. Its competing phases and elements may have used any of our builds. Put on one zero, their energies agreed within 0.13 meV per atom in nine of ten, but about one magnetic run in fifty ended in another state."}, "notes": ["A learned potential took the relaxation's first steps, and DFT finished it. No distortion of lower symmetry was looked for, except any that an order of spins or orbitals brings, so the crystal may be unstable against one.", "The hull is built from a list of measured and predicted phases of these elements, in the same method. Most of those were relaxed by a learned potential and then loosely by DFT, which in a few left the potential's cell as it was.", "In our tests the cohesive energies of 22 transition metals missed by 0.4 eV per atom on average, and a compound carries its elements' errors in proportion.", "The states at the Fermi level are averaged over about 0.1 eV.", "A label such as Zr1 counts that element's sites, in the structure's order.", "The formation energy is relative to ω-Zr (lower in r²SCAN than its usual form), ferromagnetic bcc Fe and ferromagnetic fcc Ni.", "Our list of phases has no other structure of this formula, so none was compared.", "r²SCAN puts the magnetic metals Cr, Fe and Co too low in energy beside many of their compounds, so one that has been made can seem unstable, most of all where that element is among its competing phases. In our tests, the formation energies of CoSb, Co₂P, Zr₂Co, HfCo₂, FeGe, FeSi and Cr₃Si lay about 0.1 to 0.2 eV per atom above measured ones, but those of Pt's alloys with Cr or Fe (CrPt₃, FePt, FePt₃ and Fe₃Pt) lay about as far below.", "r²SCAN can give a metal moments that are too large, or that the real one lacks, and can choose the wrong order."], "values": {"formation_energy_eV_per_atom": -0.002, "energy_above_hull_meV_per_atom": 135, "cohesive_energy_eV_per_atom": 5.41, "band_gap_eV": 0.0, "states_at_fermi_level_per_eV_per_atom": 0.91, "unenhanced_sommerfeld_coefficient_mJ_per_K2_per_mol_of_atoms": 2.13, "density_g_per_cm3": 6.94, "volume_Å3_per_atom": 19.57, "magnetic_order": "antiferromagnetic", "kind_of_order_is_decided_in_this_method": true, "net_moment_μB_per_formula_unit": 0.0, "dimensions_of_bonding": 3, "is_polar": false, "nearest_neighbours_Å": {"Zr–Fe": 2.31, "Zr–Ni": 2.68}, "neighbours": {"Zr1": "1 Ni at 2.68 Å, 2 Fe at 2.83 Å and 10 Zr at 3.03 to 3.48 Å", "Zr2": "3 Fe (1 at 2.52 and 2 at 2.83 Å), 1 Ni at 2.89 Å and 10 Zr at 2.99 to 3.66 Å", "Zr3": "1 Fe at 2.62 Å and 11 Zr at 2.99 to 3.66 Å [3 more Fe at 3.37 to 3.45 Å]", "Zr4": "1 Fe at 2.31 Å, 2 Ni at 2.81 Å and 10 Zr at 3.12 to 3.63 Å [1 more Fe at 3.58 Å]", "Fe": "7 Zr at 2.31 to 2.83 Å", "Ni": "8 Zr (2 at 2.68, 4 at 2.81 and 2 at 2.89 Å) [cube]"}, "lowest_mixture_of_other_formulas": [{"formula": "Zr", "share_of_atoms": 0.455}, {"formula": "ZrFe2", "space_group": "Fd-3m", "share_of_atoms": 0.273, "formation_energy_eV_per_atom": -0.199, "structure_is_from": "the Materials Project"}, {"formula": "Zr2Ni", "space_group": "I4/mcm", "share_of_atoms": 0.273, "formation_energy_eV_per_atom": -0.305, "structure_is_from": "the Materials Project"}], "energy_above_that_mixture_meV_per_atom": 135}, "structure": {"cell": {"a": 16.508, "b": 4.68, "c": 5.96, "beta": 110.76}, "sites": [["Zr", "4i", 0.0924, 0, 0.4713], ["Zr", "4i", 0.1765, 0, 0.0126], ["Zr", "4i", 0.2993, 0, 0.6583], ["Zr", "4i", 0.4691, 0, 0.2186], ["Fe", "4i", 0.3358, 0, 0.2651], ["Ni", "2a", 0, 0, 0]], "relaxed_in": "r²SCAN", "before_relaxation": {"source": "a calculated one from the Alexandria database", "space_group": "C2/m", "cell": {"a": 16.597, "b": 4.653, "c": 5.997, "beta": 110.64}, "sites": [["Zr", "4i", 0.0931, 0, 0.4725], ["Zr", "4i", 0.1762, 0, 0.0098], ["Zr", "4i", 0.2984, 0, 0.6597], ["Zr", "4i", 0.4698, 0, 0.2204], ["Fe", "4i", 0.3343, 0, 0.2671], ["Ni", "2a", 0, 0, 0]]}}, "run_times": {"relaxation_and_ground_state": ["The learned potential PET-OMat, first guess at the structure, which DFT may not use (11 atoms): 12 s on 4 vCPUs (AMD EPYC).", "r²SCAN single point (11 atoms, 48 k-points, spin-polarised): 85 s on 4 vCPUs (Intel Xeon).", "r²SCAN single point, 3 runs (11 atoms, spin-polarised, light settings): from 3.1 min (160 k-points) to 5.0 min (144 k-points) on 16 vCPUs, summing to 12 min.", "r²SCAN relaxation, 2 runs (11 atoms, 200 k-points, spin-polarised): 44 s (7 steps) and 57 s (8 steps) on 16 vCPUs (AMD EPYC).", "r²SCAN single point (11 atoms, 200 k-points, light settings): 18 s on 4 vCPUs (AMD EPYC).", "r²SCAN single point, 23 runs (spin-polarised): from 10 s (11 atoms, 144 k-points, light settings) to 1.7 min (22 atoms, 120 k-points, light settings) on 16 vCPUs, summing to 14 min.", "r²SCAN single point with band energies (22 atoms, 240 k-points, bands at 162 k-points, spin-polarised): 2.4 min on 16 vCPUs (AMD EPYC).", "Together these used 8.1 vCPU-hours."]}}